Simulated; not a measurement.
{"formula": "Zr4IrCu3", "space_group": "R-3m", "property": "electric field gradients and quadrupole couplings", "method": {"name": "r²SCAN", "program": "dft", "known_error": "These runs use's own PAW data, which differ from the ground state's."}, "notes": ["The gradients are for atoms at rest. Vzz is the tensor's principal value of largest size. A coupling is the size of eQVzz/h, for the isotope's tabulated quadrupole moment Q (Stone, IAEA, INDC(NDS)-0833, 2021). A site's number counts its element's sites in the structure's order.", "Spin–orbit coupling is left out, which can move the gradients at and beside Ir. In our tests it moved some heavy elements' by next to nothing, and Bi's in Bi₂Se₃ by over half."], "values": {"sites": {"Zr1": {"Vzz_1e21_V_per_m2": -1.98, "asymmetry": 0.0, "isotope": "91Zr", "quadrupole_coupling_size_MHz": 8.44, "highest_NQR_line_MHz": 2.53}, "Zr2": {"Vzz_1e21_V_per_m2": 2.07, "asymmetry": 0.0, "isotope": "91Zr", "quadrupole_coupling_size_MHz": 8.83, "highest_NQR_line_MHz": 2.65}, "Ir": {"Vzz_1e21_V_per_m2": 2.29, "asymmetry": 0.0, "Vzz_axis": "along c (towards a neighbouring Zr)", "isotope": "191Ir", "quadrupole_coupling_size_MHz": 45.2, "highest_NQR_line_MHz": 22.6}, "Cu1": {"Vzz_1e21_V_per_m2": -1.26, "asymmetry": 0.0, "isotope": "63Cu", "quadrupole_coupling_size_MHz": 6.68, "highest_NQR_line_MHz": 3.34}, "Cu2": {"Vzz_1e21_V_per_m2": 1.12, "asymmetry": 0.0, "isotope": "63Cu", "quadrupole_coupling_size_MHz": 5.97, "highest_NQR_line_MHz": 2.98}}}, "structure": {"cell": {"a": 4.609, "c": 22.774}, "sites": [["Zr", "6c", 0, 0, 0.1235], ["Zr", "6c", 0, 0, 0.3741], ["Ir", "3a", 0, 0, 0], ["Cu", "3b", 0, 0, 0.5], ["Cu", "6c", 0, 0, 0.2433]], "relaxed_in": "r²SCAN", "starting_structure": "a calculated one from the Alexandria database"}, "ground_state": {"method": "r²SCAN", "program": "dft", "energy_above_hull_meV_per_atom": 45, "magnetic_order": "none"}, "notes_on_the_results": {"notes": ["By Löwdin's projections in the DFT code, Ir's d orbitals hold 7.98 electrons, and dxy + dx²−y² − (dxz + dyz)/2 − dz² is 0.00, with z along the axis of Vzz. These counts move charge from anions to cations, so they compare only between sites with like neighbours, and to about 0.03 electron. A positive imbalance makes Vzz more positive, but uneven p orbitals, which aren't counted, often outweigh it.", "The gradient at Ir is less sure than the known error says.", "At Zr1, Zr2, Cu1 and Cu2, a coarser mesh of k-points may change the gradient by up to a quarter, or by 0.04 × 10²¹ V/m² where it is small."]}, "run_times": {"this_property": ["r²SCAN single point with electric field gradients (8 atoms, 2,916 k-points): 2.0 min on 4 vCPUs (Intel Xeon).", "r²SCAN single point with electric field gradients on a coarser k-mesh as a check (8 atoms, 1,372 k-points): 31 s on 4 vCPUs (Intel Xeon).", "r²SCAN single point (8 atoms, 784 k-points): 30 s on 4 vCPUs (AMD EPYC).", "Together these used 12 vCPU-minutes."]}}